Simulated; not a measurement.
{"formula": "MgGeSb2", "space_group": "I-42d", "property": "point defect", "of": {"defect": "O on Sb's site"}, "method": {"name": "HSE06 supercell at one k-point, with the atoms held where r²SCAN+rVV10 left them after a search in PBEsol, and corrected for its size", "program": "VASP 6.6.1, with our DFT code for the band gap and the permittivities, our DFT code for the step to the valence-band top, and pydefect 0.10.1 for the correction", "known_error": "Twenty donors' levels were 0.13 eV from measured ones on average, but the eight deeper than 0.1 eV were 0.3 off and the worst 1.2. Any check of this hybrid's levels against measurement, here or in the notes, used r²SCAN's step from the supercell's highest filled level to the valence-band top. None was repeated with the hybrid's own step, which is used here. That step is calculated in our DFT code, and is taken to be the same in VASP."}, "notes": ["Charges from +1 to −1 were calculated, in a supercell of 48 atoms whose images lie 11.8 Å apart. There, at one mean-value k-point, away from Γ, VASP relaxed nine defect structures with PBEsol, and then, with r²SCAN+rVV10, the best at each charge that the defect held. A relaxation stops, often at its first step in the second functional, once it is predicted to gain under 4 meV more in the first or 8 meV in the second, and that gain is counted. One that runs out of steps may have up to 50 meV left. The size correction (after Kumagai and Oba) uses a static permittivity of 14.1 to 14.9 by axis.", "Only the nearest neighbours are listed, so longer bonds may be left out.", "The remaining notes are on the crystal's structure and ground state.", "Without spin–orbit coupling, a narrow gap in r²SCAN+rVV10 of a compound of Sb, Te, Hg or Tl can be too wide as well as too narrow.", "With spin–orbit coupling a gap in r²SCAN+rVV10 is usually too narrow, so it needn't be nearer the real one than the gap without."], "caution": "Some of these results are doubtful; see the notes after them.", "structure": {"cell": {"a": 6.41, "c": 12.089}, "sites": [["Mg", "4a", 0, 0, 0], ["Ge", "4b", 0, 0, 0.5], ["Sb", "8d", 0.2717, 0.25, 0.125]], "relaxed_in": "r²SCAN+rVV10", "starting_structure": "a calculated one from the Alexandria database"}, "values": {"host_band_gap_eV": 1.0, "stable_charges": [1, 0, -1], "transition_levels": [{"charges": "+1/0", "above_valence_band_eV": 0.24, "below_conduction_band_eV": 0.76}, {"charges": "0/-1", "above_valence_band_eV": 0.26, "below_conduction_band_eV": 0.74}]}, "ground_state": {"method": "r²SCAN+rVV10", "program": "our DFT code", "energy_above_hull_meV_per_atom": 94, "magnetic_order": "none"}, "notes_on_the_results": {"notes": ["VASP then ran HSE06 on three of the defect's structures and on the perfect cell, with the atoms held. Those are the states that were stable in r²SCAN or might become so, and the hybrid hasn't tested any other charge. The valence-band top is the perfect cell's highest level, moved by HSE06's own step from its k-point to the true top, and the gap of 1.0 eV is HSE06's by our DFT code. These values leave out spin–orbit coupling, which narrows the ground state's gap by 0.16 eV. The step from the perfect cell's highest filled level to the valence-band top is 0.38 eV, by two HSE06 runs in our DFT code on r²SCAN+rVV10's structures: the perfect supercell at its one k-point, and the crystal's own cell on a k-mesh. Having only one k-point shifts that level, usually downwards through the exact exchange, and counting the step from it cancels that error.", "As the Fermi level rises through the gap, the defect's charge goes from +1 to 0, then −1. (+1/0) lies 0.24 eV above the valence-band top and 0.76 eV below the conduction-band bottom. (0/−1) lies 0.26 eV above the valence-band top and 0.74 eV below the conduction-band bottom.", "Counting from the valence-band top, the study from r²SCAN+rVV10's energies, in the same gap, has (+1/0) at 0.13 eV; (0/−1) at 0.22 eV.", "At a charge of +1, it has 1 Ge at 1.89 Å and 2 Mg at 1.99 Å, where Sb had 2 Ge at 2.64 Å and 2 Mg at 2.81 Å (of which 1 Ge is now 4.09 Å away), and lies 0.8 Å off the site, and 2 Mg atoms have moved 0.8 Å towards the defect's site. At a charge of 0, with one unpaired electron and 39% of the atoms' spin on one Ge, it has 1 Ge at 1.88 Å and 2 Mg at 1.98 Å, where Sb had 2 Ge at 2.64 Å and 2 Mg at 2.81 Å (of which 1 Ge is now 3.53 Å away), and lies 0.9 Å off the site, and 2 Mg atoms have moved 0.8 to 0.9 Å towards the defect's site. At a charge of −1, it has 1 Ge at 1.87 Å and 2 Mg at 1.98 Å, where Sb had 2 Ge at 2.64 Å and 2 Mg at 2.81 Å (of which 1 Ge is now 3.36 Å away), and lies 1.0 Å off the site, and 2 Mg atoms have moved 0.8 to 1.0 Å towards the defect's site.", "The charge 0 is stable by only 0.01 eV, which is within this method's error, so it may not be stable at all."]}, "run_times": {"this_property": ["Our DFT code, r²SCAN single point, 2 runs (8 atoms): 8 s (36 k-points) and 11 s (147 k-points) on 4 vCPUs (AMD EPYC).", "Our DFT code, r²SCAN single point with band energies, 2 runs (8 atoms, 5×5×5 k-mesh): 9 s (bands at 7 k-points) and 21 s (bands at 61 k-points) on 4 vCPUs (AMD EPYC).", "Our DFT code, HSE06 single point with band energies (8 atoms, 75 k-points, bands at 3 k-points): 64 s on 16 vCPUs (AMD EPYC).", "Our DFT code, r²SCAN single point with band energies (8 atoms, 75 k-points, bands at 4 k-points): 7 s on 4 vCPUs (AMD EPYC).", "Our DFT code, r²SCAN DFPT Γ-point phonons, permittivity and Born charges with their ground state (8 atoms, 147 k-points, further k-points of its own for the field's response): 59 s on 16 vCPUs (AMD EPYC).", "pydefect, finite-size charge corrections, 10 runs: 2 to 3 s each on 4 vCPUs (AMD EPYC), summing to 24 s.", "Our DFT code, HSE06 single point of the perfect supercell for the step to the valence-band top (48 atoms, 1 k-point): 17 s on 16 vCPUs (Intel Xeon).", "Our DFT code, HSE06 single point with band edges for the step to the valence-band top (8 atoms, 100 k-points): 11 s on 16 vCPUs (Intel Xeon).", "Its runs, timed or not, include those on the perfect crystal, and the semilocal search for the defect's structures."]}}